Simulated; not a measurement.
{"formula": "SrCa2GeO", "space_group": "P4/mmm", "property": "optical response and colour of a metal", "method": {"name": "r²SCAN", "program": "dft", "known_error": "In our tests on 21 metals, its reflectance near 633 nm missed the measured one by 4 percentage points in the median, but by 19 to 28 in copper, TiN and AuAl₂, and in an earlier test by 38 in VN."}, "notes": ["The spectrum is that of independent particles, without local fields or spin–orbit coupling. The free electrons' damping isn't calculated, but taken as 0.1 eV. The transitions between bands are smeared by 0.1 eV, and their lifetimes, which would smooth peaks and dips, are left out.", "A reflectance is a flat surface's at normal incidence, and the colour is that of its mirror reflection in daylight. They and ε are means over polarisations. The film is free-standing and has that mean ε, and the sunlight is AM1.5G. The sphere is far smaller than the wavelength, and a value for a range is a mean over photon energy."], "caution": "Some of these results are doubtful; see the notes after them.", "structure": {"cell": {"a": 4.764, "c": 4.955}, "sites": [["Sr", "1a", 0, 0, 0], ["Ca", "2e", 0, 0.5, 0.5], ["Ge", "1c", 0.5, 0.5, 0], ["O", "1b", 0, 0, 0.5]], "relaxed_in": "r²SCAN", "starting_structure": "a calculated one from the Alexandria database"}, "values": {"unscreened_plasma_energy_of_free_electrons_eV": null, "polarisation_of_plasmon_and_onset": "none, as they are those of the mean ε", "lowest_plasmon_eV": null, "interband_onset_eV": null, "reflectance_percent": {"450 nm": 36, "550 nm": 34, "633 nm": 35, "650 nm": 35}, "permittivity_at_633_nm": {"ε1": 8.9, "ε2": 8.7}, "interband_ε2": {"0.5 eV": 5.7, "0.75 eV": 6.6, "1 eV": 7.0, "1.25 eV": 7.4, "1.5 eV": 7.9, "2 eV": 8.7, "3 eV": 11, "5 eV": 4.8}, "colour_CIELAB": {"L*": 65, "a*": 1, "b*": -2, "C*": 2}, "sunlight_absorbed_by_an_opaque_piece_percent": 65, "daylight_through_a_10_nm_film_percent": 42, "width_of_hyperbolic_range_eV": 0.0, "absorption_of_a_small_sphere_in_water_um2_per_um3": {"400 to 700 nm": 12, "700 to 1350 nm": 4.2}, "mean_interband_ε2_from_800_to_2500_nm": 7.0}, "ground_state": {"method": "r²SCAN", "program": "dft", "energy_above_hull_meV_per_atom": 63, "magnetic_order": "none"}, "notes_on_the_results": {"notes": ["In this method it is a semimetal, whose few free carriers depend on how the Fermi level is smeared. Their plasma energy comes out about 0.3 eV (0.3 across c and 0.2 along c), which is too rough to count as a value, and the plasmon gets none either.", "Up to 8 eV, the mean ε₂ of the transitions between bands has a local peak of 12 at 3.4 eV. It is already over 1 at 0.3 eV, the lowest energy that is looked at, so no onset is given.", "Between 0.5 and 5 eV, a small sphere of it in water absorbs with its most prominent peak at 4.80 eV, where its cross-section for each volume is 100 μm² per μm³ and ε is −3.7 + 4.4i for the polarisation that absorbs most. The sphere's plasmon needs ε₁ near −3.5 and a small ε₂.", "From 3.24 eV to 3.68 eV, ε₁ is negative for one polarisation and positive for another, and that is the widest of several such stretches. But to count as hyperbolic it has to be larger in size than ε₂ in both, and no such range is 0.05 eV wide. Within that stretch it comes nearest at 3.55 eV, where ε is 3.0 + 13i across c and −2.1 + 9.4i along c.", "The remaining notes are on the crystal's structure and ground state.", "The ground state's bands, in r²SCAN, touch or overlap only slightly, and that functional can close a real gap."]}, "run_times": {"this_property": ["r²SCAN single point with independent-particle optics (5 atoms, 588 k-points, 294-point k-mesh for the optics, 73 bands, k·p interpolation between the k-points): 23 s on 4 vCPUs (AMD EPYC)."]}}